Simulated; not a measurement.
{"material": "amorphous SiO₂/largely crystalline HfO₂ with an oxide layer of 75% Sr and 25% Nb", "family": "dipole layers between amorphous silica and largely crystalline hafnia", "design": {"dopant": "Nb", "codopant": "Sr", "share": 75}, "added_cations_1e14_per_cm2": {"Nb": 1.81, "Sr": 5.44}, "method": "Learned potentials made this structure. NEP89 quenched the two films, and PET-MAD relaxed them, and then, with every mass set to 25 u, melted the middle of the stack at 5000 K, held it at 3200 K for 4.5 ps, cooled it to 1400 K in 9 ps and then to 100 K, and relaxed it. r²SCAN at 500 eV (PAW, Γ point, dipole correction) then relaxed it for up to 12 steps, towards 0.12 eV/Å. Atoms tagged 0 stayed where the potentials put them, and those tagged 2 moved as one body. The undoped stacks' and crystalline oxides' values were calculated beforehand in the DFT code, with the same PAW files. A threshold shift is the vacuum step of a blank, which is the same stack with a layer of HfO₂, less this stack's.", "check_against_measurements": "This method missed its check: for six elements, differences between mean shifts were 0.32 V off, where 0.25 was allowed and predicting no change gives 0.44. That supports a large change's direction, and not its size. The other quantities are unchecked. No measured shift was compared for Nb. Measured with Sr alone, in other stacks: the most negative of five caps of unknown dose (Kirsch et al., Applied Physics Letters, 2008), whose shifts were 0.25 to 0.6 V in size (Sivasubramani et al., VLSI Symposium 2007).", "limits": "There is no silicon channel, gate metal or fixed charge, and the layer was put at the interface by hand. The potentials have no explicit long-range electrostatics. PET-MAD's energies favour large dipoles more than r²SCAN's do, so it probably exaggerates differences between layers. The slab's free faces can set its gap. The melt's height is fixed by an assumed volume for each oxide, which the added thickness mostly repeats.", "note": "This is one small glass. Its step scatters from glass to glass by 0.6 to 1.2 V, depending on the layer, so only the mean of many is a prediction. A state's shares are as the DFT code divides it among the atoms, and another division would give other shares.", "zero_of_the_shifts": "The blank only adds HfO₂ to HfO₂, which should shift nothing, yet its vacuum step lies 0.26 ± 0.05 V from that of the stack with no layer, for an unknown cause. So the zero of these shifts is unsure by about that much, and those from the blank were mostly more negative than the measured ones.", "threshold_shift_of_all_cells_V": {"mean": -0.974, "standard_error": 0.083, "cells": 128, "mean_from_the_stack_with_no_layer": -0.709}, "r2SCAN": {"vacuum_step_hafnia_less_silica_eV": -1.028, "slab_gap_eV": 3.154, "highest_filled_state_shares": {"Si": 0.01, "O": 0.93, "Hf": 0.04, "Sr": 0.01, "Nb": 0.0}, "lowest_empty_state_shares": {"Si": 0.01, "O": 0.35, "Hf": 0.01, "Sr": 0.01, "Nb": 0.62}, "threshold_shift_V": -0.904, "largest_force_left_eV_per_angstrom": 0.073, "dopants": {"Nb": {"effective_coordination_number": 4.45, "oxygen_bond_angstrom": 1.899, "share_of_its_oxygens_on_Si": 0.38, "share_of_its_oxygens_on_Hf": 0.25}, "Sr": {"effective_coordination_number": 4.98, "oxygen_bond_angstrom": 2.508, "share_of_its_oxygens_on_Si": 0.43, "share_of_its_oxygens_on_Hf": 0.57}}, "Si_O_Si_bridges": 43, "oxygens_on_one_Si": 10, "O_O_bonds": 0}, "structure_from_the_learned_potentials": {"cell_angstrom": [10.5, 10.5, 29.0], "elements": "Si O O O O Si Si O O O Si O Si O O Si Si O Si Si O O O O O O O Si O O Si O O O O O O O Si O Si Si O O Si O Si O O O O Si O O O O Si O O O Si O O Si O O Si O O Si Si Si O Hf Hf O O O O O O O O Hf O Hf O O O O O Hf O Hf O Hf O O O O O Hf Hf O O Hf Hf O O O O O Hf Hf O O O O Hf Hf O O O O Hf Hf O O O O Hf Hf O O Hf Hf O Hf Hf O O O Hf O O O O Sr O Sr Sr Nb O Nb Sr O O O O Sr O O Sr", "tags": "0000010110110111001010101011001011000011011001010110110111100001101001002212221211111122212121211221211122121112221111221221121112222221122122111111111111111111111", "positions_angstrom": [[2.89, 8.423, 5.669], [7.888, 6.806, 6.018], [8.286, 2.009, 6.996], [9.665, 8.575, 5.521], [4.387, 8.602, 5.094], [6.211, 3.599, 16.132], [6.776, 9.222, 8.551], [4.003, 3.067, 9.832], [4.625, 6.816, 10.516], [8.072, 8.752, 7.687], [7.42, 1.034, 10.533], [9.236, 3.562, 9.683], [1.938, 3.24, 6.736], [7.239, 0.098, 9.252], [1.388, 4.889, 13.416], [8.667, 5.15, 9.74], [1.843, 8.073, 8.21], [3.144, 2.26, 6.257], [6.265, 6.83, 10.688], [1.388, 6.0, 6.211], [6.418, 2.28, 10.342], [4.971, 0.527, 5.504], [9.463, 5.79, 10.971], [1.742, 9.541, 5.312], [7.059, 5.541, 10.023], [8.966, 5.626, 8.206], [6.799, 0.348, 11.846], [4.281, 3.438, 13.893], [0.643, 9.047, 7.669], [0.4, 2.81, 6.432], [10.093, 2.188, 9.856], [2.182, 4.626, 5.973], [3.863, 9.076, 11.789], [4.993, 4.286, 15.153], [7.006, 9.18, 5.259], [5.868, 2.868, 5.948], [1.496, 6.551, 7.743], [10.315, 5.756, 5.914], [3.358, 7.736, 10.997], [6.632, 8.16, 9.755], [8.16, 8.385, 6.093], [6.192, 1.075, 13.176], [7.526, 1.461, 14.0], [10.125, 0.452, 6.041], [8.85, 5.644, 6.582], [1.122, 2.386, 10.451], [0.329, 9.528, 6.131], [2.318, 8.145, 9.767], [4.987, 1.571, 8.008], [7.582, 4.137, 15.506], [3.898, 4.668, 12.899], [9.874, 1.693, 7.013], [9.03, 1.313, 10.796], [2.741, 10.467, 13.73], [2.157, 7.042, 5.234], [6.815, 7.046, 12.179], [3.97, 9.424, 13.405], [2.231, 4.647, 10.808], [8.679, 0.44, 16.272], [5.635, 9.435, 7.424], [4.702, 1.822, 6.415], [6.578, 3.609, 8.31], [3.113, 8.473, 7.286], [2.45, 5.236, 12.315], [5.645, 2.087, 16.266], [1.97, 3.516, 8.321], [2.374, 3.364, 9.868], [10.328, 1.296, 8.498], [8.047, 4.34, 6.118], [5.442, 2.693, 9.121], [7.188, 3.207, 6.84], [5.518, 9.542, 5.811], [3.463, 2.083, 22.078], [10.462, 0.612, 23.472], [1.675, 7.435, 18.498], [6.959, 2.082, 22.083], [5.208, 4.57, 23.848], [5.214, 7.011, 23.899], [9.7, 6.835, 13.949], [5.215, 9.819, 23.845], [1.568, 0.718, 19.643], [10.118, 6.305, 18.69], [7.27, 6.37, 18.774], [3.493, 10.039, 19.743], [3.469, 3.48, 18.188], [0.088, 4.651, 19.726], [10.46, 4.61, 21.891], [10.457, 7.334, 22.086], [10.468, 9.862, 21.887], [8.718, 8.684, 20.24], [1.715, 9.817, 23.842], [5.198, 7.418, 18.487], [3.46, 4.611, 21.893], [3.427, 4.856, 19.713], [10.461, 2.085, 22.085], [6.786, 4.744, 19.754], [1.718, 8.689, 20.236], [3.461, 7.332, 22.089], [8.709, 4.57, 23.847], [1.723, 5.943, 19.947], [6.965, 7.33, 22.08], [1.919, 2.218, 18.351], [8.685, 7.719, 18.366], [5.223, 3.403, 20.191], [1.715, 1.758, 23.895], [3.464, 0.612, 23.47], [10.312, 8.018, 15.365], [8.707, 7.014, 23.906], [8.65, 7.777, 16.364], [8.877, 0.73, 19.675], [8.653, 3.868, 20.05], [3.467, 9.856, 21.888], [6.961, 5.864, 23.475], [8.709, 3.2, 22.374], [6.778, 1.032, 18.255], [1.278, 7.237, 16.435], [3.597, 0.886, 18.117], [0.287, 3.413, 18.151], [6.96, 0.614, 23.474], [8.71, 8.45, 22.371], [5.183, 8.724, 20.232], [1.708, 4.566, 23.847], [8.715, 9.823, 23.839], [5.122, 5.947, 19.976], [5.134, 2.112, 18.503], [1.71, 8.448, 22.371], [3.446, 8.665, 18.273], [5.158, 0.744, 20.103], [1.476, 1.452, 16.466], [5.209, 1.763, 23.901], [5.21, 3.202, 22.373], [5.214, 8.448, 22.372], [1.705, 7.009, 23.901], [6.962, 9.86, 21.89], [10.456, 5.862, 23.477], [6.983, 10.238, 19.792], [1.791, 3.402, 20.227], [1.712, 3.2, 22.371], [3.458, 5.862, 23.478], [3.393, 6.204, 18.114], [8.709, 1.763, 23.9], [6.962, 4.608, 21.892], [10.429, 10.038, 19.835], [6.336, 3.889, 17.826], [0.405, 9.959, 14.839], [5.536, 7.248, 16.565], [0.007, 8.889, 18.194], [3.408, 6.333, 15.6], [5.304, 10.372, 13.811], [8.665, 2.386, 17.754], [9.686, 4.494, 13.221], [9.114, 0.431, 14.548], [10.5, 1.857, 13.964], [1.651, 1.204, 14.673], [6.16, 10.092, 16.273], [6.882, 8.902, 18.287], [8.504, 9.331, 13.92], [4.066, 8.172, 14.332], [2.515, 6.851, 12.063], [7.017, 6.657, 14.767], [2.963, 2.611, 14.381], [5.285, 2.421, 13.112], [9.03, 7.955, 11.887]]}, "structure_after_r2SCAN": {"cell_angstrom": [10.5, 10.5, 29.0], "elements": "Si O O O O Si Si O O O Si O Si O O Si Si O Si Si O O O O O O O Si O O Si O O O O O O O Si O Si Si O O Si O Si O O O O Si O O O O Si O O O Si O O Si O O Si O O Si Si Si O Hf Hf O O O O O O O O Hf O Hf O O O O O Hf O Hf O Hf O O O O O Hf Hf O O Hf Hf O O O O O Hf Hf O O O O Hf Hf O O O O Hf Hf O O O O Hf Hf O O Hf Hf O Hf Hf O O O Hf O O O O Sr O Sr Sr Nb O Nb Sr O O O O Sr O O Sr", "tags": "0000010110110111001010101011001011000011011001010110110111100001101001002212221211111122212121211221211122121112221111221221121112222221122122111111111111111111111", "positions_angstrom": [[2.89, 8.423, 5.669], [7.888, 6.806, 6.018], [8.286, 2.009, 6.996], [9.665, 8.575, 5.521], [4.387, 8.602, 5.094], [5.891, 3.414, 16.026], [6.776, 9.222, 8.551], [3.994, 3.074, 9.837], [4.592, 6.767, 10.38], [8.072, 8.752, 7.687], [7.414, 1.026, 10.508], [9.242, 3.556, 9.667], [1.938, 3.24, 6.736], [7.24, 0.107, 9.218], [1.384, 4.944, 13.4], [8.66, 5.137, 9.732], [1.843, 8.073, 8.21], [3.144, 2.26, 6.257], [6.224, 6.789, 10.61], [1.388, 6.0, 6.211], [6.416, 2.276, 10.334], [4.971, 0.527, 5.504], [9.421, 5.775, 10.98], [1.742, 9.541, 5.312], [7.045, 5.519, 9.959], [8.966, 5.626, 8.206], [6.774, 0.3, 11.786], [4.121, 3.293, 13.717], [0.643, 9.047, 7.669], [0.4, 2.81, 6.432], [10.091, 2.182, 9.858], [2.182, 4.626, 5.973], [3.923, 9.023, 11.721], [4.672, 4.107, 15.062], [7.006, 9.18, 5.259], [5.868, 2.868, 5.948], [1.496, 6.551, 7.743], [10.315, 5.756, 5.914], [3.375, 7.701, 10.94], [6.622, 8.15, 9.737], [8.16, 8.385, 6.093], [6.153, 1.044, 13.108], [7.488, 1.493, 13.894], [10.125, 0.452, 6.041], [8.85, 5.644, 6.582], [1.127, 2.36, 10.445], [0.329, 9.528, 6.131], [2.303, 8.147, 9.76], [4.987, 1.571, 8.008], [7.261, 4.0, 15.456], [3.837, 4.547, 12.719], [9.874, 1.693, 7.013], [9.017, 1.31, 10.779], [2.719, 10.102, 13.803], [2.157, 7.042, 5.234], [6.711, 6.981, 12.115], [4.054, 9.27, 13.353], [2.131, 4.676, 10.734], [8.606, 0.345, 16.177], [5.635, 9.435, 7.424], [4.702, 1.822, 6.415], [6.578, 3.609, 8.31], [3.113, 8.473, 7.286], [2.413, 5.224, 12.242], [5.383, 1.877, 16.086], [1.97, 3.516, 8.321], [2.359, 3.357, 9.862], [10.328, 1.296, 8.498], [8.047, 4.34, 6.118], [5.436, 2.697, 9.121], [7.188, 3.207, 6.84], [5.518, 9.542, 5.811], [3.063, 1.824, 21.922], [10.062, 0.353, 23.315], [1.291, 7.163, 18.366], [6.558, 1.823, 21.926], [4.807, 4.311, 23.692], [4.813, 6.752, 23.742], [9.511, 6.79, 13.929], [4.814, 9.56, 23.688], [1.154, 0.453, 19.451], [9.744, 6.041, 18.509], [6.899, 6.099, 18.683], [3.095, 9.786, 19.58], [3.095, 3.219, 18.036], [-0.302, 4.392, 19.566], [10.059, 4.351, 21.734], [10.057, 7.075, 21.929], [10.068, 9.602, 21.73], [8.342, 8.409, 20.077], [1.315, 9.558, 23.686], [4.806, 7.146, 18.378], [3.06, 4.352, 21.736], [3.034, 4.586, 19.562], [10.06, 1.826, 21.928], [6.387, 4.478, 19.63], [1.304, 8.43, 20.071], [3.061, 7.072, 21.932], [8.308, 4.311, 23.69], [1.325, 5.675, 19.812], [6.565, 7.071, 21.923], [1.543, 1.98, 18.195], [8.28, 7.44, 18.228], [4.829, 3.129, 20.035], [1.315, 1.499, 23.738], [3.063, 0.353, 23.313], [9.973, 7.972, 15.384], [8.306, 6.755, 23.749], [8.2, 7.652, 16.232], [8.479, 0.468, 19.547], [8.267, 3.609, 19.9], [3.067, 9.597, 21.731], [6.561, 5.605, 23.319], [8.309, 2.941, 22.217], [6.409, 0.744, 18.081], [0.955, 7.063, 16.298], [3.202, 0.636, 17.981], [-0.091, 3.17, 17.98], [6.56, 0.355, 23.317], [8.31, 8.191, 22.214], [4.784, 8.476, 20.091], [1.308, 4.307, 23.69], [8.314, 9.564, 23.682], [4.722, 5.677, 19.846], [4.758, 1.836, 18.327], [1.31, 8.188, 22.214], [3.059, 8.406, 18.127], [4.775, 0.491, 19.933], [1.297, 1.347, 16.221], [4.808, 1.504, 23.744], [4.81, 2.943, 22.217], [4.814, 8.189, 22.215], [1.304, 6.75, 23.744], [6.561, 9.601, 21.734], [10.056, 5.603, 23.32], [6.586, 9.979, 19.648], [1.399, 3.137, 20.063], [1.311, 2.941, 22.214], [3.058, 5.603, 23.322], [2.988, 5.941, 17.976], [8.308, 1.504, 23.744], [6.562, 4.349, 21.735], [10.028, 9.774, 19.668], [5.952, 3.649, 17.716], [0.245, 9.799, 14.675], [5.193, 6.885, 16.501], [-0.401, 8.64, 17.987], [3.091, 6.253, 15.428], [5.276, 10.34, 13.738], [8.251, 2.203, 17.656], [9.656, 4.492, 13.211], [9.007, 0.379, 14.438], [10.439, 1.668, 13.721], [1.554, 0.974, 14.478], [6.156, 9.778, 16.084], [6.484, 8.624, 18.171], [8.279, 9.303, 13.887], [4.373, 7.976, 14.193], [2.554, 6.836, 12.036], [6.62, 6.451, 14.626], [2.804, 2.388, 14.024], [5.23, 2.367, 12.972], [8.896, 7.943, 11.904]]}, "run_times": ["melt and quench of 2 cells with the learned potential PET-MAD, 64 runs (163 atoms): 3,030 to 8,620 s each on 4 vCPUs (AMD EPYC, Intel Xeon).", "r²SCAN relaxation, 128 runs (163 atoms): 146 to 1,236 s each on 16 vCPUs (AMD EPYC, Intel Xeon).", "HSE06 single point, 4 runs (163 atoms): 432 to 804 s each on 16 vCPUs (AMD EPYC)."]}